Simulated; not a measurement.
{"formula": "Ta3Nb4Co6", "space_group": "R-3m", "property": "relaxed structure and formation energy", "method": {"name": "r²SCAN", "program": "dft", "known_error": "On magnetic metals in our tests, it missed measured formation enthalpies by 0.08 eV per atom and volumes by 2% on average. Its competing phases and elements may have used any of our builds. Put on one zero, their energies agreed within 0.13 meV per atom in nine of ten, but about one magnetic run in fifty ended in another state."}, "notes": ["A learned potential took the relaxation's first steps, and DFT finished it. No distortion of lower symmetry was looked for, except any that an order of spins or orbitals brings, so the crystal may be unstable against one.", "The values with spin–orbit coupling rest on a further run, with no atom moved and the spins started along c. All the others leave it out.", "The hull is built from a list of measured and predicted phases of these elements, in the same method. Most of those were relaxed by a learned potential and then loosely by DFT, which in a few left the potential's cell as it was.", "In our tests the cohesive energies of 22 transition metals missed by 0.4 eV per atom on average, and a compound carries its elements' errors in proportion.", "The states at the Fermi level are averaged over about 0.1 eV.", "A label such as Ta1 counts that element's sites, in the structure's order.", "The formation energy is relative to bcc Ta, bcc Nb and ferromagnetic fcc Co (lower in r²SCAN than its usual form).", "r²SCAN puts the magnetic metals Cr, Fe and Co too low in energy beside many of their compounds, so one that has been made can seem unstable, most of all where that element is among its competing phases. In our tests, the formation energies of CoSb, Co₂P, Zr₂Co, HfCo₂, FeGe, FeSi and Cr₃Si lay about 0.1 to 0.2 eV per atom above measured ones, but those of Pt's alloys with Cr or Fe (CrPt₃, FePt, FePt₃ and Fe₃Pt) lay about as far below.", "r²SCAN can give a metal moments that are too large, or that the real one lacks, and can choose the wrong order."], "caution": "Some of these results are doubtful; see the notes after them.", "values": {"formation_energy_eV_per_atom": -0.108, "energy_above_hull_meV_per_atom": 49, "cohesive_energy_eV_per_atom": 6.1, "band_gap_eV": 0.0, "states_at_fermi_level_per_eV_per_atom": 1.0, "unenhanced_sommerfeld_coefficient_mJ_per_K2_per_mol_of_atoms": 2.36, "density_g_per_cm3": 11.36, "volume_Å3_per_atom": 14.26, "magnetic_order": "antiferromagnetic", "kind_of_order_is_decided_in_this_method": false, "net_moment_μB_per_formula_unit": 0.0, "formation_energy_with_spin_orbit_eV_per_atom": -0.112, "band_gap_with_spin_orbit_eV": 0.0, "states_at_fermi_level_with_spin_orbit_per_eV_per_atom": 1.0, "dimensions_of_bonding": 3, "is_polar": false, "nearest_neighbours_Å": {"Co–Co": 2.41, "Ta–Co": 2.5, "Nb–Nb": 2.56, "Nb–Co": 2.69, "Ta–Nb": 2.72}, "neighbours": {"Ta1": "6 Co at 2.50 Å and 6 Ta at 2.89 Å [icosahedron]", "Ta2": "1 Nb at 2.72 Å, 9 Co (3 at 2.73 and 6 at 3.00 Å) and 6 Ta (3 at 2.89 and 3 at 2.95 Å)", "Nb1": "6 Co (3 at 2.72 and 3 at 2.73 Å) and 9 Nb (3 at 2.87, 3 at 3.13 and 3 at 3.16 Å)", "Nb2": "7 Nb (1 at 2.56, 3 at 3.13 and 3 at 3.16 Å), 6 Co at 2.69 Å and 1 Ta at 2.72 Å", "Co": "4 Co (2 at 2.41 and 2 at 2.56 Å), 4 Ta (1 at 2.50, 1 at 2.73 and 2 at 3.00 Å) and 4 Nb (2 at 2.69, 1 at 2.72 and 1 at 2.73 Å) [icosahedron]"}, "lowest_mixture_of_other_formulas": [{"formula": "TaCo", "space_group": "Pm-3m", "share_of_atoms": 0.462, "formation_energy_eV_per_atom": -0.207, "structure_is_from": "the Materials Project"}, {"formula": "NbCo", "space_group": "Pm-3m", "share_of_atoms": 0.308, "formation_energy_eV_per_atom": -0.127, "structure_is_from": "the Materials Project"}, {"formula": "Nb2Co", "space_group": "I4/mcm", "share_of_atoms": 0.231, "formation_energy_eV_per_atom": -0.094, "structure_is_by_analogy": true}], "energy_above_that_mixture_meV_per_atom": 49}, "structure": {"cell": {"a": 4.968, "c": 26.012}, "sites": [["Ta", "3a", 0, 0, 0], ["Ta", "6c", 0, 0, 0.3463], ["Nb", "6c", 0, 0, 0.1654], ["Nb", "6c", 0, 0, 0.4507], ["Co", "18h", 0.1615, 0.8385, 0.7441]], "relaxed_in": "r²SCAN", "before_relaxation": {"source": "a calculated one from the Open Quantum Materials Database", "space_group": "R-3m", "cell": {"a": 4.963, "c": 26.114}, "sites": [["Ta", "3a", 0, 0, 0], ["Ta", "6c", 0, 0, 0.3465], ["Nb", "6c", 0, 0, 0.166], ["Nb", "6c", 0, 0, 0.4506], ["Co", "18h", 0.1625, 0.8375, 0.7442]]}}, "notes_on_the_results": {"notes": ["Another structure of this formula, one from OQMD in space group R-3m too but with its atoms arranged differently, lies 15 meV per atom below the crystal. That structure has a formation energy of −0.123 eV per atom and 14.3 Å³ per atom, and is listed with 13 atoms in its primitive cell. On its own mesh of k-points, that structure's gap is zero in r²SCAN.", "The magnetic order is undecided, since the lowest states are too close to rank with confidence.", "In its magnetic order, a distortion strains the crystal by up to 0.5% and shifts atoms by up to 0.01 Å, which is averaged out in the structure that is given."]}, "run_times": {"relaxation_and_ground_state": ["The learned potential PET-OMat, first guess at the structure, which DFT may not use (13 atoms): 7 s on 4 vCPUs (Intel Xeon).", "r²SCAN single point, 5 runs (13 atoms): from 12 s (256 k-points, light settings) to 55 s (256 k-points, spin-polarised, light settings) on 4 vCPUs (Intel Xeon), summing to 2.4 min.", "r²SCAN single point, 12 runs (spin-polarised): from 21 s (13 atoms, 256 k-points, light settings) to 2.7 min (26 atoms, 250 k-points) on 16 vCPUs, summing to 12 min.", "r²SCAN relaxation, 7 runs (spin-polarised): from 19 s (13 atoms, 256 k-points, 6 steps) to 3.7 min (26 atoms, 120 k-points, 8 steps) on 16 vCPUs (Intel Xeon), summing to 9.6 min.", "r²SCAN single point (13 atoms, 50 k-points, spin-polarised): 73 s on 4 vCPUs (Intel Xeon).", "r²SCAN single point with band energies (26 atoms, 250 k-points, bands at 192 k-points, spin-polarised): 2.9 min on 16 vCPUs (Intel Xeon).", "r²SCAN single point with density of states (26 atoms, 54 k-points, 432-point k-mesh for the density of states, spin-polarised): 1.9 min on 16 vCPUs (Intel Xeon).", "r²SCAN+SOC single point with density of states (26 atoms, 54 k-points, 432-point k-mesh for the density of states): 4.2 min on 16 vCPUs (Intel Xeon).", "Together these used 8.5 vCPU-hours."]}}